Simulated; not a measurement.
{"formula": "Ag2VO2(AsO4)", "space_group": "P-1", "property": "point defect", "of": {"defect": "F on O's site", "site": ["O", "2i", 0.1653, 0.9966, 0.2579]}, "method": {"name": "HSE06 supercell at one k-point, with the atoms held where r²SCAN left them after a search in PBEsol, and corrected for its size", "program": "VASP 6.6.1, with our DFT code for the band gap and the permittivities, and pydefect 0.10.1 for the correction"}, "notes": ["Only the nearest neighbours are listed, so longer bonds may be left out.", "In such a compound of V, HSE06's gap may be too wide as well as too narrow, and the levels' depths err with it.", "The remaining notes are on the crystal's structure and ground state.", "r²SCAN puts Cu's and Ag's filled d levels too high, so such a compound's gap is typically 0.8 to 1.5 eV too narrow, and can close."], "caution": "Some of these results are doubtful; see the notes after them.", "values": {"host_band_gap_eV": 2.91, "stable_charges": [1, 0, -1], "transition_levels": [{"charges": "+1/0", "above_valence_band_eV": 1.83, "below_conduction_band_eV": 1.08}, {"charges": "0/-1", "above_valence_band_eV": 2.2, "below_conduction_band_eV": 0.71}]}, "structure": {"cell": {"a": 6.424, "b": 6.376, "c": 7.098, "alpha": 92.69, "beta": 115.85, "gamma": 89.47}, "sites": [["Ag", "2i", 0.1098, 0.3851, 0.2106], ["Ag", "2i", 0.3136, 0.5956, 0.6514], ["V", "2i", 0.1196, 0.08, 0.7296], ["As", "2i", 0.3461, 0.8504, 0.1906], ["O", "2i", 0.0022, 0.7952, 0.4999], ["O", "2i", 0.1653, 0.9966, 0.2579], ["O", "2i", 0.2103, 0.2685, 0.9083], ["O", "2i", 0.2259, 0.8114, 0.926], ["O", "2i", 0.3963, 0.6191, 0.3075], ["O", "2i", 0.4075, 0.0053, 0.7201]], "relaxed_in": "r²SCAN", "starting_structure": "a calculated one from the Materials Project"}, "ground_state": {"method": "r²SCAN", "program": "our DFT code", "energy_above_hull_meV_per_atom": 1, "magnetic_order": "none"}, "notes_on_the_results": {"notes": ["Charges from +1 to −1 were calculated, in a supercell of 100 atoms whose images lie 9.8 Å apart. There, at one mean-value k-point, away from Γ, VASP relaxed 14 defect structures with PBEsol, and then, with r²SCAN, the best at each charge that the defect held. A relaxation stops, often at its first step in the second functional, once it is predicted to gain under 4 meV more in the first or 8 meV in the second, and that gain is counted. One that runs out of steps may have up to 50 meV left. The size correction (after Kumagai and Oba) uses a static permittivity of 9 to 27 by axis. Of three sites it is on the one that is lowest at a charge of +1, by 0.04 and 0.24 eV in PBEsol. Its other charges were started only there, and on another site its levels may differ. Of the six sites that O has, only three were calculated.", "VASP then ran HSE06 on four of the defect's structures and on the perfect cell, with the atoms held. Those are the states that were stable in r²SCAN or might become so, and the hybrid hasn't tested any other charge. The valence-band top is the perfect cell's highest level, moved by r²SCAN's step from its k-point to the true top, and the gap of 2.9 eV is HSE06's by our DFT code.", "As the Fermi level rises through the gap, the defect's charge goes from +1 to 0, then −1. (+1/0) lies 1.83 eV above the valence-band top and 1.08 eV below the conduction-band bottom. (0/−1) lies 2.20 eV above the valence-band top and 0.71 eV below the conduction-band bottom.", "Counting from the valence-band top, the study from r²SCAN's energies, in the same gap, has (+1/−1) at 1.82 eV.", "At a charge of +1, it has 1 As at 1.78 Å and 1 V at 2.18 Å, where O had 1 As at 1.69 Å and 1 V at 1.94 Å. At a charge of 0, with one unpaired electron and 84% of the atoms' spin on one V, it has 1 As at 1.77 Å and 1 V at 2.17 Å, where O had 1 As at 1.69 Å and 1 V at 1.94 Å. At a charge of −1, it has 1 V at 1.81 Å, where O had 1 As at 1.69 Å and 1 V at 1.94 Å (of which 1 As is now 3.33 Å away), and one As atom has moved 1.5 Å away from the defect's site.", "At a charge of 0, HSE06 leaves a force of 1.6 eV/Å, net of any in the perfect cell, on an atom, so that state might gain up to some tenths of an eV by relaxing.", "The remaining notes are on the crystal's structure and ground state.", "The crystal's relaxation moved far from the starting structure."], "on_the_method": {"known_error": "Twenty donors' levels were 0.13 eV from measured ones on average, but the eight deeper than 0.1 eV were 0.3 off and the worst 1.2."}}, "run_times": {"this_property": ["Our DFT code, r²SCAN single point (20 atoms, 36 k-points): 11 s on 4 vCPUs (AMD EPYC).", "Our DFT code, HSE06 single point with band energies (20 atoms, 36 k-points, bands at 8 k-points): 3.4 min on 16 vCPUs (AMD EPYC).", "Our DFT code, r²SCAN single point with band energies (20 atoms, 72 k-points, bands at 4 k-points): 10 s on 16 vCPUs (AMD EPYC).", "Our DFT code, r²SCAN DFPT Γ-point phonons, permittivity and Born charges with their ground state (20 atoms, 72 k-points, further k-points of its own for the field's response): 2.2 min on 16 vCPUs (AMD EPYC).", "Our DFT code, r²SCAN DFPT Γ-point phonons with their ground state (20 atoms, 240 k-points): 4.2 min on 16 vCPUs (AMD EPYC).", "pydefect, finite-size charge corrections, 18 runs: 2 to 4 s each on 4 vCPUs (AMD EPYC), summing to 50 s.", "Its runs, timed or not, include those on the perfect crystal, and the semilocal search for the defect's structures."]}}